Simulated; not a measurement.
{"formula": "W3MoSe8", "space_group": "P-6m2", "property": "spontaneous polarisation and its reversal", "method": {"name": "the symmetry of the structure as r²SCAN+rVV10 relaxed it, within 0.03 Å", "program": "dft", "known_error": "A shallow polar well can be lost in this method, as that of SbSI, a real ferroelectric, was in our tests."}, "notes": ["The values leave out spin–orbit coupling."], "caution": "The crystal's structure or ground state is in some doubt; see the notes after the results.", "values": {"spontaneous_polarisation_μC_per_cm2": 0}, "structure": {"cell": {"a": 3.301, "c": 26.27}, "sites": [["W", "1a", 0, 0, 0], ["W", "2h", "1/3", "2/3", 0.2502], ["Mo", "1b", 0, 0, 0.5], ["Se", "2g", 0, 0, 0.1868], ["Se", "2g", 0, 0, 0.3136], ["Se", "2h", "1/3", "2/3", 0.0634], ["Se", "2h", "1/3", "2/3", 0.4369]], "relaxed_in": "r²SCAN+rVV10", "starting_structure": "a calculated one from the Alexandria database"}, "ground_state": {"method": "r²SCAN+rVV10", "program": "dft", "energy_above_hull_meV_per_atom": 1, "magnetic_order": "none"}, "notes_on_the_results": {"notes": ["The polar starting structure relaxes into one that isn't polar, and so has nothing to reverse.", "The remaining notes are on the crystal's structure and ground state.", "The crystal's relaxation began in space group P3m1 with 12 atoms in the primitive cell, and ended within 0.03 Å of the higher symmetry of space group P-6m2.", "At its size, the gap in r²SCAN+rVV10 is typically 20 to 40% too narrow, by our tests, and can be under half the real one."]}}